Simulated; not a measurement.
{"material": "V₃B₂ on AlGaAs₂(001)", "family": "metallic compounds on III–V and II–VI semiconductors", "design": {"semiconductor": "AlGaAs2", "face": "(001)", "contact": "V3B2"}, "name": "V₃B₂ on AlGaAs₂(001)", "semiconductor": "AlGaAs2", "semiconductor_face": "(001)", "contact": "V3B2", "contact_structure": "relaxed from COD 1510850", "contact_space_group": "P4/mbm", "spin": "none, so any magnetic order is left out", "terminating_element": null, "segregated_element": null, "method": "Periodic cells of alternating semiconductor and contact, each with two interfaces and its own orientation of the contact, which takes the strain. The learned potential PET-MAD chose each cell's endings and arrangement. Our DFT code then relaxed all but the semiconductor's middle in r²SCAN (PAW, 480 eV). A barrier joins r²SCAN's Fermi level to the bulk's HSE06 band edges through the electrostatic potential in that middle, with spin–orbit coupling in the valence edge. It and the interface energy are means of the cell's two interfaces. The interface energy is against the bulk semiconductor and the strained contact, whose strain energy is the learned potential's, at the chemical potentials given, which are in the middle of any range that is left free, and against the pure element for any added atoms. That with no reservoir has each cell at the potentials that favour it least, of those that the two crystals allow with the difference between the two mixed elements held as given. A relaxation has settled once its forces are under 0.12 eV/Å and the next step promises under 0.03 eV, or once they are under 0.35 eV/Å and two steps have gained under 0.03 eV.", "check_against_measurements": {"summary": "This method failed its comparison with measurements on such contacts. Against 47 published barriers of cleanly laid contacts on III–V crystals, nearly all pure metals and two on an antimony-covered face, it was 0.30 eV off (root mean square), and 0.19 eV too low on average. The difference between two contacts on one crystal was 0.22 eV off, which is worse than the 0.17 eV of predicting none, though the difference between two semiconductors under one metal did beat that. These compounds, the ordered alloys and interface energies are unchecked. So these values are this method's, and aren't known to be a real contact's.", "properties": {}}, "notes": ["with one cell, the barrier is that of the arrangement found, and another search could give a different one", "arsenic's chemical potential is against its layers as r²SCAN relaxed them, which lie much further apart than in grey arsenic", "every interface is clean and at 0 K; the search lets the outer 3 to 4 Å of each crystal mix, which for a reactive metal can take up most or all of the contact, as that may be only 11 Å thick", "the search is short and can miss the lowest arrangement, and the barriers have no image lowering or band bending", "the k-mesh is shifted to leave out the zone's centre, so states at a band's very edge aren't sampled; a negative barrier means that the Fermi level lies in the band, and its size is rough", "VASP supplied the band edges' small steps from the k-mesh to the true extrema, and the spin–orbit shift", "the two mixed elements' chemical potentials differ as the energies of formation of AlAs and GaAs do, or as nearly as the contact allows", "AlGaAs₂ is an ordered crystal, which stands for the alloy with equal parts", "a parent compound's calculated gap is 0.2 to 0.4 eV too narrow, so this crystal's is probably narrower than the real alloy's"], "caution": "Some of these results are doubtful; see the notes after them.", "electron_barrier_eV": 0.65, "hole_barrier_eV": 1.09, "hse06_band_gap_eV": 1.74, "interface_energy_J_per_m2": 1.21, "interface_energy_with_no_reservoir_J_per_m2": 2.09, "values_are": "means over the cells", "cells_without_a_result": 0, "barrier_standard_error_eV": 0.29, "barrier_standard_error_is": "from the difference between a cell's two interfaces", "chemical_potentials_against_the_elements_eV": {"Al": -0.79, "Ga": -0.45, "As": -0.45, "V": -0.66, "B": -0.99}, "cells": [{"contact_face": "(001)", "contact_strains_percent": [-0.4, -0.4], "area_angstrom2": 64.5, "formula": "Al16As36B32Ga16V56", "electron_barrier_eV": 0.65, "hole_barrier_eV": 1.09, "interface_energy_J_per_m2": 1.21, "rough_electron_barriers_at_the_semiconductors_upper_and_lower_faces_from_the_field_in_its_middle_eV": [0.35, 0.94], "k_mesh": [4, 4, 1], "largest_force_eV_per_angstrom": 0.098, "relaxation_settled": true, "thickest_mixed_layer_angstrom": 0.0, "contact_atoms": 88, "contact_atoms_over_3.6_angstrom_from_the_semiconductors": 62, "structure_from_the_learned_potential": {"lattice_angstrom": [[8.029, 0.0, 0.0], [0.0, 8.029, 0.0], [-0.713, 3.876, 37.422]], "species": ["V", "V", "V", "V", "V", "V", "V", "V", "B", "B", "B", "B", "B", "B", "B", "B", "V", "V", "V", "V", "V", "V", "V", "V", "V", "V", "V", "V", "As", "As", "As", "As", "Al", "Al", "Al", "Al", "As", "As", "As", "As", "Ga", "Ga", "Ga", "Ga", "As", "As", "As", "As", "Al", "Al", "Al", "Al", "As", "As", "As", "As", "Ga", "Ga", "Ga", "Ga", "As", "As", "As", "As", "Al", "Al", "Al", "Al", "As", "As", "As", "As", "Ga", "Ga", "Ga", "Ga", "As", "As", "As", "As", "Al", "Al", "Al", "Al", "As", "As", "As", "As", "Ga", "Ga", "Ga", "Ga", "As", "As", "As", "As", "V", "V", "V", "V", "V", "V", "V", "V", "V", "V", "V", "V", "B", "B", "B", "B", "B", "B", "B", "B", "V", "V", "V", "V", "V", "V", "V", "V", "B", "B", "B", "B", "B", "B", "V", "V", "V", "V", "B", "B", "V", "V", "V", "V", "V", "V", "V", "V", "B", "B", "B", "B", "B", "B", "V", "V", "V", "V", "B", "B"], "cartesian_positions_angstrom": [[0.71, 4.598, -15.608], [7.306, 2.013, -15.608], [3.291, 6.028, -15.609], [4.724, 0.583, -15.608], [2.141, 2.015, -15.608], [6.156, 6.03, -15.608], [4.726, 3.445, -15.608], [0.711, 7.46, -15.608], [4.72, 6.928, -14.086], [0.705, 2.913, -14.086], [4.72, 5.129, -14.085], [0.706, 1.115, -14.085], [5.624, 2.014, -14.082], [1.609, 6.029, -14.082], [7.848, 6.029, -14.081], [3.834, 2.014, -14.081], [2.717, 8.033, -14.072], [6.731, 4.018, -14.072], [2.717, 4.025, -14.072], [6.731, 0.01, -14.072], [2.104, 2.014, -12.682], [6.118, 6.029, -12.682], [7.334, 2.012, -12.661], [3.32, 6.027, -12.661], [4.732, 0.614, -12.654], [0.717, 4.628, -12.654], [4.732, 3.417, -12.652], [0.718, 7.432, -12.652], [2.746, 3.952, -11.304], [6.761, 7.967, -11.304], [2.75, 0.074, -11.305], [6.765, 4.089, -11.304], [1.82, 6.027, -10.123], [5.839, 2.013, -10.12], [5.983, 6.026, -9.846], [1.97, 2.011, -9.846], [3.895, 6.027, -8.582], [7.912, 2.013, -8.582], [4.0, 2.013, -8.478], [8.012, 6.028, -8.477], [4.025, 4.053, -7.096], [4.025, 8.002, -7.096], [0.011, 0.038, -7.096], [0.011, 3.987, -7.096], [6.03, -0.006, -5.675], [6.03, 4.021, -5.675], [2.015, 0.006, -5.674], [2.015, 4.009, -5.674], [6.022, 6.022, -4.256], [6.022, 2.007, -4.256], [2.007, 6.022, -4.256], [2.007, 2.007, -4.256], [0.0, 6.022, -2.844], [0.0, 2.007, -2.844], [4.015, 6.022, -2.844], [4.015, 2.007, -2.844], [0.0, 0.0, -1.422], [0.0, 4.015, -1.422], [4.015, 0.0, -1.422], [4.015, 4.015, -1.422], [6.022, 0.0, 0.0], [6.022, 4.015, 0.0], [2.007, 0.0, 0.0], [2.007, 4.015, 0.0], [6.022, 6.022, 1.411], [6.022, 2.007, 1.411], [2.007, 6.022, 1.411], [2.007, 2.007, 1.411], [0.0, 6.022, 2.822], [0.0, 2.007, 2.822], [4.015, 6.022, 2.822], [4.015, 2.007, 2.822], [0.0, 0.0, 4.245], [0.0, 4.015, 4.245], [4.015, 0.0, 4.245], [4.015, 4.015, 4.245], [6.024, -0.006, 5.685], [6.02, 4.009, 5.685], [2.006, -0.006, 5.684], [2.01, 4.008, 5.685], [2.009, 6.016, 7.078], [2.0, 2.001, 7.079], [6.024, 2.001, 7.079], [6.015, 6.016, 7.079], [4.011, 6.043, 8.502], [8.026, 2.028, 8.502], [8.027, 6.024, 8.52], [4.011, 2.009, 8.521], [8.027, 0.019, 9.887], [4.012, 4.034, 9.887], [8.03, 4.035, 9.931], [4.016, 0.02, 9.931], [2.02, 3.867, 11.464], [1.99, 7.881, 11.463], [6.035, 7.882, 11.464], [6.004, 3.867, 11.463], [4.012, 7.318, 12.83], [8.026, 3.303, 12.83], [4.012, 4.469, 12.831], [8.027, 0.454, 12.831], [6.601, 5.886, 12.847], [2.586, 1.871, 12.847], [1.422, 5.886, 12.848], [5.437, 1.872, 12.848], [2.004, 3.882, 14.252], [6.018, 7.897, 14.252], [2.005, 7.897, 14.253], [6.02, 3.882, 14.253], [0.89, 1.876, 14.25], [4.905, 5.89, 14.25], [7.135, 1.875, 14.251], [3.12, 5.89, 14.251], [4.011, 2.769, 14.254], [8.025, 6.784, 14.254], [4.011, 0.98, 14.258], [8.026, 4.995, 14.258], [5.444, 1.876, 15.784], [2.578, 1.875, 15.784], [1.43, 5.891, 15.784], [8.027, 3.307, 15.786], [4.012, 7.322, 15.786], [6.592, 5.889, 15.784], [4.011, 4.458, 15.785], [8.025, 0.443, 15.785], [4.011, 2.767, 17.289], [8.025, 6.782, 17.289], [3.121, 5.89, 17.29], [7.136, 1.875, 17.29], [0.89, 1.875, 17.29], [4.904, 5.89, 17.29], [2.004, 3.883, 17.287], [6.019, 7.898, 17.287], [6.019, 3.882, 17.288], [2.004, 7.897, 17.288], [8.026, 4.999, 17.291], [4.011, 0.984, 17.291], [4.01, 4.457, 18.799], [8.025, 0.442, 18.799], [1.429, 5.891, 18.8], [5.444, 1.876, 18.8], [2.578, 1.874, 18.799], [6.593, 5.889, 18.799], [8.027, 3.307, 18.8], [4.012, 7.322, 18.8], [4.01, 2.767, 20.306], [8.025, 6.782, 20.306], [3.121, 5.89, 20.307], [7.135, 1.875, 20.307], [0.89, 1.875, 20.306], [4.904, 5.89, 20.306], [2.004, 3.883, 20.309], [6.019, 7.898, 20.309], [6.018, 3.882, 20.31], [2.004, 7.897, 20.31], [8.026, 4.998, 20.308], [4.011, 0.983, 20.308]]}, "structure_relaxed_in_r2scan": {"lattice_angstrom": [[8.029, 0.0, 0.0], [0.0, 8.029, 0.0], [-0.736, 3.874, 37.362]], "species": ["V", "V", "V", "V", "V", "V", "V", "V", "B", "B", "B", "B", "B", "B", "B", "B", "V", "V", "V", "V", "V", "V", "V", "V", "V", "V", "V", "V", "As", "As", "As", "As", "Al", "Al", "Al", "Al", "As", "As", "As", "As", "Ga", "Ga", "Ga", "Ga", "As", "As", "As", "As", "Al", "Al", "Al", "Al", "As", "As", "As", "As", "Ga", "Ga", "Ga", "Ga", "As", "As", "As", "As", "Al", "Al", "Al", "Al", "As", "As", "As", "As", "Ga", "Ga", "Ga", "Ga", "As", "As", "As", "As", "Al", "Al", "Al", "Al", "As", "As", "As", "As", "Ga", "Ga", "Ga", "Ga", "As", "As", "As", "As", "V", "V", "V", "V", "V", "V", "V", "V", "V", "V", "V", "V", "B", "B", "B", "B", "B", "B", "B", "B", "V", "V", "V", "V", "V", "V", "V", "V", "B", "B", "B", "B", "B", "B", "V", "V", "V", "V", "B", "B", "V", "V", "V", "V", "V", "V", "V", "V", "B", "B", "B", "B", "B", "B", "V", "V", "V", "V", "B", "B"], "cartesian_positions_angstrom": [[0.734, 4.599, -15.582], [7.337, 2.013, -15.583], [3.322, 6.028, -15.583], [4.749, 0.584, -15.582], [2.162, 2.013, -15.582], [6.177, 6.028, -15.582], [4.748, 3.443, -15.582], [0.734, 7.458, -15.582], [4.746, 6.924, -14.066], [0.732, 2.91, -14.066], [4.747, 5.132, -14.066], [0.732, 1.117, -14.066], [5.648, 2.013, -14.066], [1.634, 6.028, -14.066], [7.882, 6.028, -14.051], [3.867, 2.013, -14.051], [2.746, 8.032, -14.059], [6.761, 4.018, -14.059], [2.746, 4.024, -14.059], [6.761, 0.009, -14.059], [2.148, 2.013, -12.674], [6.162, 6.028, -12.674], [7.348, 2.013, -12.638], [3.334, 6.028, -12.638], [4.771, 0.58, -12.637], [0.757, 4.595, -12.637], [4.771, 3.446, -12.637], [0.756, 7.461, -12.637], [2.81, 3.948, -11.267], [6.824, 7.963, -11.267], [2.81, 0.077, -11.267], [6.825, 4.092, -11.267], [1.753, 6.027, -10.184], [5.77, 2.012, -10.183], [5.904, 6.027, -9.911], [1.89, 2.012, -9.911], [3.842, 6.025, -8.579], [7.857, 2.011, -8.579], [3.946, 2.01, -8.5], [7.959, 6.025, -8.5], [4.006, 4.04, -7.113], [4.006, 8.009, -7.113], [-0.008, 0.026, -7.113], [-0.008, 3.994, -7.113], [6.013, -0.004, -5.673], [6.013, 4.02, -5.673], [1.998, 0.005, -5.673], [1.998, 4.011, -5.673], [6.022, 6.022, -4.256], [6.022, 2.007, -4.256], [2.007, 6.022, -4.256], [2.007, 2.007, -4.256], [0.0, 6.022, -2.844], [0.0, 2.007, -2.844], [4.015, 6.022, -2.844], [4.015, 2.007, -2.844], [0.0, 0.0, -1.422], [0.0, 4.015, -1.422], [4.015, 0.0, -1.422], [4.015, 4.015, -1.422], [6.022, 0.0, 0.0], [6.022, 4.015, 0.0], [2.007, 0.0, 0.0], [2.007, 4.015, 0.0], [6.022, 6.022, 1.411], [6.022, 2.007, 1.411], [2.007, 6.022, 1.411], [2.007, 2.007, 1.411], [0.0, 6.022, 2.822], [0.0, 2.007, 2.822], [4.015, 6.022, 2.822], [4.015, 2.007, 2.822], [0.0, 0.0, 4.245], [0.0, 4.015, 4.245], [4.015, 0.0, 4.245], [4.015, 4.015, 4.245], [6.024, 0.002, 5.676], [6.02, 4.017, 5.676], [2.005, 0.002, 5.676], [2.009, 4.016, 5.676], [2.016, 6.025, 7.096], [1.995, 2.01, 7.096], [6.031, 2.01, 7.096], [6.01, 6.025, 7.096], [4.013, 6.061, 8.529], [8.027, 2.046, 8.529], [8.028, 6.042, 8.515], [4.013, 2.027, 8.515], [8.027, 0.022, 9.923], [4.013, 4.037, 9.923], [8.028, 4.074, 9.967], [4.014, 0.059, 9.967], [2.021, 3.856, 11.442], [1.989, 7.87, 11.442], [6.036, 7.871, 11.442], [6.004, 3.856, 11.442], [4.012, 7.348, 12.845], [8.026, 3.333, 12.845], [4.012, 4.428, 12.845], [8.027, 0.413, 12.845], [6.605, 5.879, 12.849], [2.591, 1.865, 12.849], [1.422, 5.879, 12.851], [5.437, 1.865, 12.851], [2.005, 3.876, 14.281], [6.02, 7.89, 14.281], [2.006, 7.892, 14.281], [6.021, 3.877, 14.281], [0.89, 1.869, 14.24], [4.904, 5.884, 14.24], [7.137, 1.869, 14.243], [3.122, 5.884, 14.243], [4.013, 2.761, 14.264], [8.028, 6.776, 14.264], [4.013, 0.979, 14.271], [8.028, 4.994, 14.271], [5.445, 1.872, 15.78], [2.58, 1.872, 15.78], [1.43, 5.886, 15.78], [8.028, 3.301, 15.779], [4.013, 7.316, 15.779], [6.595, 5.887, 15.78], [4.014, 4.456, 15.78], [8.028, 0.442, 15.78], [4.013, 2.767, 17.282], [8.028, 6.782, 17.282], [3.117, 5.887, 17.282], [7.132, 1.872, 17.282], [0.893, 1.872, 17.282], [4.908, 5.887, 17.282], [2.006, 3.879, 17.275], [6.021, 7.894, 17.275], [6.02, 3.879, 17.275], [2.005, 7.894, 17.275], [8.027, 4.991, 17.282], [4.013, 0.976, 17.282], [4.012, 4.451, 18.778], [8.027, 0.436, 18.778], [1.436, 5.887, 18.786], [5.45, 1.872, 18.786], [2.574, 1.872, 18.783], [6.588, 5.887, 18.783], [8.026, 3.309, 18.778], [4.012, 7.323, 18.778], [4.013, 2.769, 20.282], [8.027, 6.783, 20.282], [3.117, 5.888, 20.284], [7.132, 1.873, 20.284], [0.894, 1.873, 20.284], [4.908, 5.888, 20.284], [2.007, 3.88, 20.292], [6.021, 7.895, 20.292], [6.021, 3.88, 20.292], [2.006, 7.894, 20.292], [8.027, 4.991, 20.282], [4.012, 0.976, 20.282]]}}], "notes_on_the_results": {"notes": ["in cell 1 the two interfaces together are rich in the semiconductor's anions, as the search could choose among a face's endings and add atoms; a real contact with fewer to draw on could have another barrier", "the search could add or remove atoms at the chemical potentials given, as if from a reservoir, and the interface energy includes what that gained; had the two crystals been their only source, with pure elements left over or the alloy's proportions shifted, the same cells would give 2.09 J/m², or less if those elements reacted in turn", "along (001) this ordered alloy is a stack of pure planes, and the search tried only three of each face's four endings, so which parent compound's layer meets the contact, and a surplus of up to a plane, may come from that limit or from only a slight preference"]}, "run_times": ["structure search with the learned potential PET-MAD, 5 runs (119 to 239 atoms): 643 to 1,428 s each on 16 vCPUs (AMD EPYC).", "r²SCAN relaxation in our DFT code (156 atoms): 190 s on 16 vCPUs (Intel Xeon).", "r²SCAN single point in our DFT code (156 atoms): 1,182 s on 16 vCPUs (Intel Xeon)."]}